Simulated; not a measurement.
{"formula": "PdC10N2H10I2", "space_group": "C2/m", "property": "refractive index and optical absorption", "method": {"name": "r²SCAN+rVV10 by independent particles, moved to HSE06's gap, without excitons, local fields, phonons or spin–orbit coupling", "program": "dft", "known_error": "In our tests on three crystals of molecules or rare-gas atoms the refractive index was 6 to 9% too high, partly because their relaxed cells are denser than the measured ones."}, "notes": ["If p, d or f levels of I form a band edge, spin–orbit coupling mixes them, which can brighten a weak or forbidden transition, though not one that parity forbids, and can shrink the spread between polarisations.", "The onsets rest on HSE06's gap, which is too narrow in such crystals, and leave out excitons, which lower a real edge and so take back much of that error, or reverse it. In our two tests, that gap lay 0.3 and 0.4 eV above the measured edge of absorption.", "Coordinates of k are in the reciprocal axes of the conventional cell."], "caution": "Some of these results are doubtful; see the notes after them.", "structure": {"cell": {"a": 7.611, "b": 15.224, "c": 5.498, "beta": 93.88}, "sites": [["N", "4g", 0, 0.1328, 0], ["H", "4g", 0, 0.386, 0], ["H", "8j", 0.1164, 0.1375, 0.6724], ["H", "8j", 0.1235, 0.3022, 0.6609], ["Pd", "2a", 0, 0, 0], ["C", "4g", 0, 0.3147, 0], ["C", "8j", 0.0648, 0.1772, 0.8152], ["C", "8j", 0.0673, 0.2681, 0.8102], ["I", "4i", 0.259, 0, 0.3455]], "relaxed_in": "r²SCAN+rVV10", "starting_structure": "a measured one from the Crystallography Open Database"}, "values": {"refractive_index_at_long_wavelengths": 1.97, "electronic_permittivity": 3.88, "refractive_index_at_589_nm": 2.08, "refractive_index_at_589_nm_by_polarisation": {"at 37° from a": 1.93, "along b": 2.05, "at 41° from c": 2.24}, "birefringence_at_long_wavelengths": 0.191, "birefringence_at_589_nm": 0.314, "abbe_number": 9.8, "onset_of_direct_absorption_at_1_per_μm_eV": 2.98, "onset_above_band_gap_eV": 0.13, "onset_of_direct_absorption_at_10_per_μm_eV": 3.05, "direct_absorption_at_589_nm_per_μm": 0, "efficiency_of_an_ideal_solar_cell_0.5_μm_thick_by_direct_absorption_percent": 4.5}, "ground_state": {"method": "r²SCAN+rVV10", "program": "dft", "energy_above_hull_meV_per_atom": 212, "magnetic_order": "none"}, "notes_on_the_results": {"notes": ["Every transition is moved up by 0.97 eV, which makes the least direct gap 2.98 eV, as in HSE06. The band gap in HSE06 is 2.85 eV, and without phonons nothing is absorbed between the two.", "The transition across r²SCAN+rVV10's least direct gap, at a point near k = (0.54, 0.04, 0.46), is weak: its Kane energy 2|p|²/m is 0.01 eV, as a mean over polarisations. The first transition at that point whose mean Kane energy is 1 eV or more lies 0.82 eV higher. But absorption is strong just above that gap, so the transition across the least direct gap doesn't describe the edge.", "Some polarisation reaches 1 per μm at 2.98 eV, and at 3.33 eV all of them do, a spread of 0.35 eV. The first polarisation lies at 39° from a and the last at 34° from c, 89° apart.", "Up to 10 eV, the mean ε₂, smoothed by 0.1 eV, has peaks of 3.4 at 3.8 eV, 4.6 at 6.5 eV, 3.1 at 7.2 eV and 2.6 at 9.3 eV.", "Sunlight (AM1.5G) offers 2.7 mA/cm² above the band gap of 2.85 eV, of which a film 500 nm thick on a mirror, with no reflection at its front, absorbs 1.9 by direct transitions. With only the radiative loss of a perfect absorber with that gap, a film's efficiency would be 4.5%.", "Spin–orbit coupling, which is left out, narrows the least direct gap by 0.17 eV, and may move the onsets by as much.", "The remaining notes are on the crystal's structure and ground state.", "Its volume ends 7% smaller and its cell's a ends 13% shorter than in the measured structure from which it began. The calculation leaves out thermal and zero-point expansion.", "In our tests on crystals of molecules, so narrow a gap in r²SCAN+rVV10 was typically 25 to 40% narrower than HSE06's."]}, "run_times": {"this_property": ["HSE06 single point with band energies (25 atoms, 36 k-points, bands at 7 k-points): 24 s on 16 vCPUs (AMD EPYC).", "r²SCAN+rVV10 single point with independent-particle optics (25 atoms, 48 k-points, 132 bands, k·p interpolation between the k-points): 26 s on 16 vCPUs (AMD EPYC).", "r²SCAN+rVV10 single point with independent-particle optics (25 atoms, 48 k-points, 1 k-point for the optics, 40 empty bands): 15 s on 16 vCPUs (AMD EPYC).", "Together these used 17 vCPU-minutes."]}}